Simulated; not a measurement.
{"formula": "TiAgAu4", "space_group": "Pmmm", "property": "magnetic ground state among collinear orders", "method": {"name": "r²SCAN", "program": "dft", "known_error": "On metals with no moment on V to Ni or in an f shell in our tests, it told rightly whether a magnet has a net moment or is an antiferromagnet in 4 of 7, gave moments to 7 of 18 that have no magnetic order, and made weak magnets' moments several times too large. Its competing phases and elements may have used any of our builds. Put on one zero, their energies agreed within 0.13 meV per atom in nine of ten, but about one magnetic run in fifty ended in another state."}, "notes": ["The moments are spins alone, and a site's is that within a sphere whose radius is about 0.4 of its atom's shortest bond.", "The values with spin–orbit coupling rest on a further run, with no atom moved and the spins started along c. All the others leave it out.", "The polarisation is averaged over about 0.1 eV.", "r²SCAN can give a metal moments that are too large, or that the real one lacks, and can choose the wrong order."], "caution": "Some of these results are doubtful; see the notes after them.", "values": {"magnetic_order": "ferromagnetic", "kind_of_order_is_decided_in_this_method": false, "net_moment_μB_per_formula_unit": 0.93, "magnetisation_T": 0.11, "site_moments_μB": {"Ti": 0.72}, "spin_polarisation_at_fermi_level_percent": 15, "with_spin_orbit": {"sizes_of_spin_moments_μB": {"Ti": 0.66}, "net_spin_moment_μB_per_formula_unit": 0.85}, "without_it_on_the_same_k_points": {"sizes_of_spin_moments_μB": {"Ti": 0.68}, "net_spin_moment_μB_per_formula_unit": 0.88}, "list_of_orders_from_another_structure_or_filling": [{"order": "parallel spins", "energy_meV_per_magnetic_atom": 0}, {"order": "spins opposed in half of the Ti–Ti pairs at 3.41 Å, all at 4.83 Å and none at 8.94 Å", "energy_meV_per_magnetic_atom": 12.5}, {"order": "spins opposed in none of the Ti–Ti pairs at 3.41 Å, none at 4.83 Å and all at 8.94 Å", "energy_meV_per_magnetic_atom": 12.8}, {"order": "spins opposed in half of the Ti–Ti pairs at 3.41 Å, all at 4.83 Å and half at 8.94 Å", "energy_meV_per_magnetic_atom": 19.1}, {"order": "spins opposed in all of the Ti–Ti pairs at 3.41 Å, none at 4.83 Å and all at 8.94 Å", "energy_meV_per_magnetic_atom": 27}]}, "structure": {"cell": {"a": 3.044, "b": 3.818, "c": 8.908}, "sites": [["Ti", "1a", 0, 0, 0], ["Ag", "1h", 0.5, 0.5, 0.5], ["Au", "2q", 0, 0, 0.3295], ["Au", "2t", 0.5, 0.5, 0.1592]], "relaxed_in": "r²SCAN", "starting_structure": "a calculated one from the Alexandria database"}, "ground_state": {"method": "r²SCAN", "program": "dft", "energy_above_hull_meV_per_atom": 53}, "notes_on_the_results": {"notes": ["By their coarse meshes of k-points, the list's energies can be several meV off.", "The runs in the list of orders had another structure, spin state or filling of the orbitals than the ground state, so their energies don't measure the coupling of its spins.", "The crystal's relaxation began in space group P4/mmm with 6 atoms in the primitive cell, and didn't keep that symmetry.", "The magnetic order is undecided, since the lowest states are too close to rank with confidence. One of them has opposed spins and no net moment, and the values are for another.", "This is the lowest state found from nine collinear starts. The list's distances and energies, per Ti, are from rougher runs with fewer k-points, on the structure to which parallel spins first relaxed. With the two compared states relaxed and with the full k-points, the best other state lies 3.6 meV per Ti higher. The list leaves out further states, from +28 up.", "Parallel spins gain 64 meV per Ti by a distortion that changes the crystal's symmetry, to which an opposed order led, and the comparison allows for that."]}}